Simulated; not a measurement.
{"formula": "FeNbSe2", "space_group": "P2_1/c", "property": "magnetic ground state among collinear orders", "method": {"name": "r²SCAN+rVV10", "program": "dft", "known_error": "On metals of V to Ni other than oxides and halides in our tests, it told rightly whether a magnet has a net moment or is an antiferromagnet in 82 of 96, made strong magnets' net moments 14% too large on average, and gave moments to 13 of 22 that have no magnetic order. Its competing phases and elements may have used any of our builds. Put on one zero, their energies agreed within 0.13 meV per atom in nine of ten, but about one magnetic run in fifty ended in another state."}, "notes": ["The moments are spins alone, and a site's is that within a sphere whose radius is about 0.4 of its atom's shortest bond.", "Plain r²SCAN's moments in the antiferromagnetic metals that we tested were about right where the measured ones are large, but 1 to 2 μB too high where those are about 2 μB or less. Plain r²SCAN also gives moments, small or large, to many metals that have no magnetic order.", "r²SCAN puts the magnetic metals Cr, Fe and Co too low in energy beside many of their compounds, so this crystal's energy above the hull may be too high."], "caution": "Some of these results are doubtful; see the notes after them.", "structure": {"cell": {"a": 7.555, "b": 6.139, "c": 7.927, "beta": 118.05}, "sites": [["Fe", "4e", 0.1239, 0.1375, 0.0667], ["Nb", "4e", 0.0298, 0.533, 0.8295], ["Se", "4e", 0.2226, 0.7511, 0.6498], ["Se", "4e", 0.3089, 0.2368, 0.8975]], "relaxed_in": "r²SCAN+rVV10", "starting_structure": "a calculated one from the Alexandria database"}, "values": {"magnetic_order": "antiferromagnetic", "kind_of_order_is_decided_in_this_method": false, "net_moment_μB_per_formula_unit": 0.0, "site_moments_μB": {"Fe": [2.54, -2.54], "Nb": [0.4, -0.4]}, "list_of_orders": [{"order": "the ground state's order (spins opposed in none of the Fe–Fe pairs at 2.37 Å, none at 4.20 Å, all at 5.89 Å and all at 6.48 Å)", "energy_meV_per_magnetic_atom": -0.7}, {"order": "parallel spins on Fe with Nb opposed", "energy_meV_per_magnetic_atom": 0}, {"order": "spins opposed in none of the Fe–Fe pairs at 2.37 Å, half at 4.20 Å, half at 5.89 Å and none at 6.48 Å (0.3 μB on only half of the Nb)", "energy_meV_per_magnetic_atom": 61}, {"order": "spins opposed in none of the Fe–Fe pairs at 2.37 Å, half at 4.20 Å, half at 5.89 Å and all at 6.48 Å (0.3 μB on only half of the Nb)", "energy_meV_per_magnetic_atom": 62}, {"order": "spins opposed in all of the Fe–Fe pairs at 2.37 Å, none at 4.20 Å, all at 5.89 Å and all at 6.48 Å (no moment on Nb)", "energy_meV_per_magnetic_atom": 239}]}, "ground_state": {"method": "r²SCAN+rVV10", "program": "dft", "energy_above_hull_meV_per_atom": 152}, "notes_on_the_results": {"notes": ["By their coarse meshes of k-points, the list's energies can be several meV off.", "The magnetic order is undecided, since the lowest states are too close to rank with confidence. One of them has a net moment of 2.0 μB per formula unit, and the values are for another. Spins are parallel out to 5.41 Å, and opposed in all of the Fe–Fe pairs at 5.88 Å and in none at 6.14 Å. The spins form (100) layers 1.6 to 5.0 Å apart, two up and two down.", "This is the lowest state found from 22 collinear starts. The list's distances and energies, per Fe, are from rougher runs with fewer k-points, on the structure relaxed from parallel spins. With the two compared states relaxed and with the full k-points, this state lies 1.1 meV per Fe below the state whose large Fe spins are parallel. The list leaves out further states, from +66 up.", "The ground state's bands, in r²SCAN+rVV10, touch or overlap only slightly, and that functional can close a real gap."]}}